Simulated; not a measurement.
{"formula": "SrCd2As2", "space_group": "P-3m1", "property": "spin–orbit splittings at the band edges", "method": {"name": "r²SCAN with spin–orbit coupling", "program": "dft", "known_error": "In our tests on 11 semiconductors with no atom heavier than tellurium, r²SCAN's split-off energies were typically 5% under the measured ones (in Carrier and Wei, arXiv:cond-mat/0403409), while its gaps are usually too narrow, and its spin splittings have had only one test against measurement (Sakano et al., arXiv:1205.3005)."}, "notes": ["The bands, and so the gap, were made self-consistent with spin–orbit coupling, with no atom moved.", "The crystal has an inversion, which with time reversal keeps every level twofold, so no band's spins are split."], "caution": "The crystal's structure or ground state is in some doubt; see the notes after the results.", "values": {"r²SCAN_gap_without_the_coupling_eV": 0.73, "r²SCAN_gap_with_the_coupling_eV": 0.63, "valence_top_at": "Γ", "conduction_bottom_at": "Γ", "valence_split_off_energy_eV": 0.28, "valence_spin_splitting_meV": 0, "valence_spin_splitting_coefficient_α_eV_Å": 0, "conduction_spin_splitting_meV": 0, "conduction_spin_splitting_coefficient_α_eV_Å": 0}, "structure": {"cell": {"a": 4.454, "c": 7.401}, "sites": [["Sr", "1a", 0, 0, 0], ["Cd", "2d", "1/3", "2/3", 0.3682], ["As", "2d", "1/3", "2/3", 0.7499]], "relaxed_in": "r²SCAN+rVV10", "starting_structure": "a calculated one from the Materials Project"}, "ground_state": {"method": "r²SCAN+rVV10", "program": "dft", "energy_above_hull_meV_per_atom": 0, "magnetic_order": "none"}, "notes_on_the_results": {"notes": ["Without the coupling, the valence edge at Γ has three levels within 138 meV. With it, the second pair of levels there lies 85 meV lower than the first, and the third 343 meV lower. That fits one threefold level which the crystal field has split, with a split-off energy of 275 meV, though the levels' orbitals weren't examined.", "Without the coupling, the conduction edge isn't a threefold level that lies clear of the other bands, so it gets no split-off energy.", "The remaining notes are on the crystal's structure and ground state.", "At its size, the gap in r²SCAN+rVV10 is typically 20 to 40% too narrow, by our tests, and can be under half the real one."]}, "run_times": {"this_property": ["r²SCAN single point, 2 runs (5 atoms): 4 s (75 k-points) and 8 s (375 k-points) on 4 vCPUs (AMD EPYC).", "r²SCAN single point with band energies, 2 runs (5 atoms, 240 k-points): 6 s (bands at 3 k-points) and 12 s (bands at 139 k-points) on 4 vCPUs (AMD EPYC).", "r²SCAN+SOC single point with band energies (5 atoms, 144 k-points, with a search for the band edges over many further k-points): 5 s on 16 vCPUs (AMD EPYC).", "Together these used 3.3 vCPU-minutes."]}}